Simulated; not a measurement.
{"formula": "AuSb2Se", "space_group": "Pmmm", "property": "Mössbauer parameters", "of": {"nucleus": "197Au"}, "method": {"name": "r²SCAN", "program": "dft", "known_error": "Those of linear gold(I) were 11 to 38% too small, and those of square-planar gold(III) up to 1.9 mm/s off, most of all where the measured one is near zero."}, "notes": ["Spin–orbit coupling is left out, which can move the gradients at and beside Au and Sb. In our tests it moved some heavy elements' by next to nothing, and Bi's in Bi₂Se₃ by over half."], "structure": {"cell": {"a": 3.67, "b": 4.546, "c": 5.714}, "sites": [["Au", "1a", 0, 0, 0], ["Sb", "1c", 0, 0, 0.5], ["Sb", "1f", 0.5, 0.5, 0], ["Se", "1h", 0.5, 0.5, 0.5]], "relaxed_in": "r²SCAN", "starting_structure": "a calculated one from the Alexandria database"}, "values": {"sites": {"Au": {"isomer_shift_mm_per_s": null, "quadrupole_splitting_mm_per_s": 1.19, "Vzz_1e21_V_per_m2": 11.1, "asymmetry": 0.23, "Vzz_axis": "along a"}}}, "ground_state": {"method": "r²SCAN", "program": "dft", "energy_above_hull_meV_per_atom": 107, "magnetic_order": "none"}, "notes_on_the_results": {"notes": ["The parameters are for atoms at rest. Velocities are for the γ ray of 77.3 keV. The splitting has the sign of eQVzz, for the ground level's tabulated quadrupole moment Q of +547 mb (Stone, IAEA, INDC(NDS)-0833, 2021).", "At Au the isomer shift comes out as +2.45 mm/s.", "By Löwdin's projections in the DFT code, Au's d orbitals hold 9.64 electrons, and dxy + dx²−y² − (dxz + dyz)/2 − dz² is −0.05, with z along the axis of Vzz. These counts move charge from anions to cations, so they compare only between sites with like neighbours, and to about 0.03 electron. A positive imbalance makes Vzz more positive, but uneven p orbitals, which aren't counted, often outweigh it.", "The isomer shift is against a source in Pt, from the density at the nucleus by a straight line that is fitted to the measured shifts of 12 sites. It misses those by nearly a fifth of their range, so the shift isn't given as a value."]}, "run_times": {"this_property": ["r²SCAN single point with electric field gradients (4 atoms, 10,472 k-points): 3.3 min on 4 vCPUs (Intel Xeon).", "r²SCAN single point with electric field gradients on a coarser k-mesh as a check (4 atoms, 4,160 k-points): 72 s on 4 vCPUs (Intel Xeon).", "r²SCAN single point (4 atoms, 2,268 k-points): 36 s on 4 vCPUs (Intel Xeon).", "Together these used 20 vCPU-minutes."]}}